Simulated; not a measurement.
{"formula": "Sr3Ca7", "space_group": "C2/m", "property": "electric field gradients and quadrupole couplings", "method": {"name": "r²SCAN", "program": "dft", "known_error": "In our tests on 74 crystals, 83 quadrupole couplings of various elements lay typically 10% from the measured ones, and within 25% four times in five, though small ones can be far off."}, "notes": ["The gradients are for atoms at rest. Vzz is the tensor's principal value of largest size. A coupling is the size of eQVzz/h, for the isotope's tabulated quadrupole moment Q (Stone, IAEA, INDC(NDS)-0833, 2021). A site's number counts its element's sites in the structure's order."], "caution": "Some of these results are doubtful; see the notes after them.", "structure": {"cell": {"a": 20.657, "b": 5.744, "c": 8.084, "beta": 101.8}, "sites": [["Sr", "2a", 0, 0, 0], ["Sr", "4i", 0.1984, 0, 0.6025], ["Ca", "2c", 0, 0, 0.5], ["Ca", "4i", 0.1994, 0, 0.0976], ["Ca", "4i", 0.3993, 0, 0.1977], ["Ca", "4i", 0.4025, 0, 0.7003]], "relaxed_in": "r²SCAN", "starting_structure": "a calculated one from the Alexandria database"}, "values": {"sites": {"Sr1": {"Vzz_1e21_V_per_m2": 0.43, "asymmetry": 0.61, "isotope": "87Sr", "quadrupole_coupling_size_MHz": 3.19, "highest_NQR_line_MHz": 0.516}, "Sr2": {"Vzz_1e21_V_per_m2": -0.3, "asymmetry": 0.81, "isotope": "87Sr", "quadrupole_coupling_size_MHz": 2.19, "highest_NQR_line_MHz": 0.345}, "Ca1": {"Vzz_1e21_V_per_m2": 0.27, "asymmetry": 0.38, "Vzz_axis": "along a", "isotope": "43Ca", "quadrupole_coupling_size_MHz": 0.271, "highest_NQR_line_MHz": 0.057}, "Ca2": {"Vzz_1e21_V_per_m2": 0.21, "asymmetry": 0.33, "Vzz_axis": "towards a neighbouring Sr", "isotope": "43Ca", "quadrupole_coupling_size_MHz": 0.212, "highest_NQR_line_MHz": 0.045}, "Ca3": {"Vzz_1e21_V_per_m2": -0.22, "asymmetry": 0.21, "isotope": "43Ca", "quadrupole_coupling_size_MHz": 0.22, "highest_NQR_line_MHz": 0.047}, "Ca4": {"Vzz_1e21_V_per_m2": -0.18, "asymmetry": 0.49, "isotope": "43Ca", "quadrupole_coupling_size_MHz": 0.181, "highest_NQR_line_MHz": 0.038}}}, "ground_state": {"method": "r²SCAN", "program": "dft", "energy_above_hull_meV_per_atom": 23, "magnetic_order": "none"}, "notes_on_the_results": {"notes": ["At Ca2, a coarser mesh of k-points changes the gradient by 7%.", "At Ca3, a coarser mesh of k-points changes the gradient by 7%.", "At Ca4, a coarser mesh of k-points changes the gradient by 6%.", "At Sr1 and Sr2, a coarser mesh of k-points may change the gradient by up to a quarter, or by 0.04 × 10²¹ V/m² where it is small.", "Where the asymmetry is near 1, Vzz's sign and axis say little."]}, "run_times": {"this_property": ["r²SCAN single point with electric field gradients, 2 runs (10 atoms): 19 s (450 k-points) and 28 s (972 k-points) on 16 vCPUs (AMD EPYC)."]}}